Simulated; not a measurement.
{"formula": "Ti4SnPN2", "space_group": "P-6m2", "property": "optical response and colour of a metal", "method": {"name": "r²SCAN", "program": "dft", "known_error": "In our tests on 21 metals, its reflectance near 633 nm missed the measured one by 4 percentage points in the median, but by 19 to 28 in copper, TiN and AuAl₂, and in an earlier test by 38 in VN."}, "notes": ["The spectrum is that of independent particles, without local fields or spin–orbit coupling. The free electrons' damping isn't calculated, but taken as 0.1 eV. The transitions between bands are smeared by 0.1 eV, and their lifetimes, which would smooth peaks and dips, are left out.", "A reflectance is a flat surface's at normal incidence, and the colour is that of its mirror reflection in daylight. They and ε are means over polarisations. The film is free-standing and has that mean ε, and the sunlight is AM1.5G. The sphere is far smaller than the wavelength, and a value for a range is a mean over photon energy.", "The lowest plasmon is taken as the first energy at which ε₁ rises through zero with an ε₂ under 2, or under 5 if that zero is sharp. The strongest peak of energy loss can lie far higher. Over 8 eV ε₁ often grazes zero, so the plasmon can be many eV wide, and another zero could have counted. Its energy hasn't been tested against measurement."], "structure": {"cell": {"a": 3.138, "c": 12.43}, "sites": [["Ti", "2g", 0, 0, 0.3631], ["Ti", "2h", "1/3", "2/3", 0.1853], ["Sn", "1a", 0, 0, 0], ["P", "1d", "1/3", "2/3", 0.5], ["N", "2i", "2/3", "1/3", 0.2712]], "relaxed_in": "r²SCAN", "starting_structure": "a calculated one from the Open Quantum Materials Database"}, "values": {"unscreened_plasma_energy_of_free_electrons_eV": 3.86, "least_unscreened_plasma_energy_over_polarisations_eV": 2.32, "polarisation_of_plasmon_and_onset": "across c", "lowest_plasmon_eV": 16.64, "interband_onset_eV": null, "reflectance_percent": {"450 nm": 51, "550 nm": 52, "633 nm": 55, "650 nm": 57}, "permittivity_at_633_nm": {"ε1": -1.6, "ε2": 20}, "interband_ε2": {"0.5 eV": 69, "0.75 eV": 40, "1 eV": 26, "1.25 eV": 27, "1.5 eV": 28, "2 eV": 20, "3 eV": 14, "5 eV": 8.9}, "plasmonic_quality_−ε1/ε2_at_633_nm": 0.08, "colour_CIELAB": {"L*": 78, "a*": 2, "b*": 2, "C*": 3}, "sunlight_absorbed_by_an_opaque_piece_percent": 43, "daylight_through_a_10_nm_film_percent": 24, "width_of_hyperbolic_range_eV": 0.0, "absorption_of_a_small_sphere_in_water_um2_per_um3": {"400 to 700 nm": 15, "700 to 1350 nm": 5.0}, "mean_interband_ε2_from_800_to_2500_nm": 34}, "ground_state": {"method": "r²SCAN", "program": "dft", "energy_above_hull_meV_per_atom": 86, "magnetic_order": "none"}, "notes_on_the_results": {"notes": ["The free electrons' plasma energy is 3.86 eV (4.4 across c and 2.3 along c). The plasmon is given for light polarised across c, where the crystal conducts best. That polarisation's ε₁ first rises through zero at 1.20 eV, but with an ε₂ of 25 that is too damped to count as a plasmon. The lowest zero that is sharp, or has little loss, is the plasmon at 16.64 eV.", "For light polarised across c, the ε₂ of the transitions between bands is already over 1 at 0.3 eV, the lowest energy that is looked at, so no onset is given. A clear window, in which it stays under 1 just above the plasmon, is looked for only where the plasmon lies under 5 eV.", "At 633 nm, depending on the polarisation, it reflects 54% across c and 58% along c, a contrast of 3 points by the unrounded values.", "The absorption of a small sphere of it in water has no strong, clear peak between 0.5 and 5 eV, but rises to 52 μm² per μm³ by 5 eV. The sphere's plasmon needs ε₁ near −3.5 and a small ε₂.", "From 3.70 eV to 5.50 eV, ε₁ is negative for one polarisation and positive for another, and that is the widest of several such stretches. But to count as hyperbolic it has to be larger in size than ε₂ in both, and no such range is 0.05 eV wide. Within that stretch it comes nearest at 4.68 eV, where ε is −2.5 + 8.5i across c and 2.7 + 9.2i along c."]}, "run_times": {"this_property": ["r²SCAN single point with independent-particle optics (8 atoms, 784 k-points, 94 bands, k·p interpolation between the k-points): 55 s on 4 vCPUs (AMD EPYC)."]}}